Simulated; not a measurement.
{"formula": "BaCa2Ti2H14", "space_group": "I4/mmm", "property": "electric field gradients and quadrupole couplings", "method": {"name": "r²SCAN", "program": "dft", "known_error": "In our tests on 74 crystals, 83 quadrupole couplings of various elements lay typically 10% from the measured ones, and within 25% four times in five, though small ones can be far off."}, "notes": ["The gradients are for atoms at rest. Vzz is the tensor's principal value of largest size. A coupling is the size of eQVzz/h, for the isotope's tabulated quadrupole moment Q (Stone, IAEA, INDC(NDS)-0833, 2021). A site's number counts its element's sites in the structure's order.", "Our tests had no ²H.", "The remaining notes are on the crystal's structure and ground state.", "The gap in r²SCAN is typically 20 to 30% too narrow, by our tests."], "values": {"sites": {"Ba": {"Vzz_1e21_V_per_m2": 3.68, "asymmetry": 0.0, "isotope": "137Ba", "quadrupole_coupling_size_MHz": 21.0, "highest_NQR_line_MHz": 10.5}, "Ca": {"Vzz_1e21_V_per_m2": -0.27, "asymmetry": 0.0, "isotope": "43Ca", "quadrupole_coupling_size_MHz": 0.269, "highest_NQR_line_MHz": 0.058}, "Ti": {"Vzz_1e21_V_per_m2": -3.23, "asymmetry": 0.0, "Vzz_axis": "along c (towards a neighbouring H)", "isotope": "49Ti", "quadrupole_coupling_size_MHz": 19.3, "highest_NQR_line_MHz": 4.13}, "H1": {"Vzz_1e21_V_per_m2": 0.47, "asymmetry": 0.0, "isotope": "2H", "quadrupole_coupling_size_MHz": 0.032, "highest_NQR_line_MHz": 0.024}, "H2": {"Vzz_1e21_V_per_m2": -0.41, "asymmetry": 0.22, "isotope": "2H", "quadrupole_coupling_size_MHz": 0.028, "highest_NQR_line_MHz": 0.023}, "H3": {"Vzz_1e21_V_per_m2": 0.48, "asymmetry": 0.13, "isotope": "2H", "quadrupole_coupling_size_MHz": 0.033, "highest_NQR_line_MHz": 0.026}}}, "structure": {"cell": {"a": 5.191, "c": 13.646}, "sites": [["Ba", "2a", 0, 0, 0], ["Ca", "4d", 0, 0.5, 0.25], ["Ti", "4e", 0, 0, 0.4039], ["H", "4e", 0, 0, 0.2703], ["H", "8j", 0.2392, 0.5, 0], ["H", "16m", 0.2345, 0.2345, 0.3585]], "relaxed_in": "r²SCAN", "starting_structure": "a calculated one from the Open Quantum Materials Database"}, "ground_state": {"method": "r²SCAN", "program": "dft", "energy_above_hull_meV_per_atom": 0, "magnetic_order": "none"}, "run_times": {"this_property": ["r²SCAN single point with electric field gradients (19 atoms, 200 k-points): 8 s on 4 vCPUs (AMD EPYC)."]}}